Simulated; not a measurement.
{"series": "Guests in place of Ni at the coincidence interface of Si-terminated NiSi2(111) with Si-terminated 3C-SiC(111)", "what_changes": "the guest", "about": "These values are gathered from the members' own records, and the series may have further members that aren't given here. A pair of members is compared in the methods that have both. The methods disagree on it if two put it in opposite orders, each by more than any stated margin, and it's otherwise too close to tell if one is within that margin. Signs are counted likewise. A percentage is null where the mean size is within the margin. Agreement between methods doesn't show that they're right.", "quantities": [{"quantity": "segregation energy, in eV: the guest's lowest form at the interface less its lowest in the bulk, so negative where it's bound"}, {"quantity": "change in the ideal work of separation, in eV for each guest, when the interface is parted into two free faces, with the guest on the face of the wire", "methods_and_checks": ["r²SCAN relaxations, from a learned potential's search, with the other methods as single points on those structures, scaled to their own lattices. They're at 0 K, with one guest in a small periodic cell. A guest is kept to its named sort of site, in the bulk too, though it may prefer another. In our tests on 6 cases at interfaces, twice the area moved the lowest segregation energy by 0.04 eV on average (8% of the mean size, and at most 0.11 eV), and the change in the work of separation by 0.07 eV on average (8% of the mean size, and at most 0.18 eV). Harder searches on other potentials found a form over 0.05 eV lower, in the bulk or at the interface, in none of 20 random cases, and on the faces in 4 of 20. None of those tests had a compound wire or SiO2. This sort missed its lab check, of the sign of a guest's effect on adhesion. With the guest in the lowest form that counted on either face, r²SCAN (in some cases r²SCAN+rVV10) had the right sign in 12 of 13 cases where it lowers a measured adhesion, and in 6 of 11 where it raises one (3 of 11 before we found values on oxides' faces unsound, and stopped counting them). With the guest kept on the wire's face those were 9 of 13 and 9 of 11. Most of the measurements are loose, and a bare face can be far more reactive than a real one."], "members": [{"member": "Si in place of Ni", "note": "In r²SCAN, PBEsol and RPBE, on the faces, the cell without the guest is magnetic, and the guest can change its moments. The clean NiSi2 parts more easily within itself, so this isn't where the joint would break, and its own atoms may also gain by staying on the other face. ", "r²SCAN": -0.68, "PBEsol": -0.48, "RPBE": -0.39}, {"member": "S in place of Ni", "note": "In r²SCAN, PBEsol and RPBE, on the faces, the cell without the guest is magnetic, and the guest can change its moments. The clean NiSi2 parts more easily within itself, so this isn't where the joint would break, and its own atoms may also gain by staying on the other face. ", "r²SCAN": -1.59, "PBEsol": -1.55, "RPBE": -1.33}, {"member": "Cl in place of Ni", "note": "In r²SCAN, PBEsol and RPBE, on the faces, the cell without the guest is magnetic, and the guest can change its moments. The clean NiSi2 parts more easily within itself, so this isn't where the joint would break, and its own atoms may also gain by staying on the other face. ", "r²SCAN": -2.87, "PBEsol": -2.6, "RPBE": -2.54}], "agreement": {"margin": 0.05, "all methods": {"on_each_member's_sign": {"agree": 3, "disagree": 0}, "on_each_pair's_order": {"agree": 3, "disagree": 0}}, "PBEsol against r²SCAN": {"on_each_member's_sign": {"agree": 3, "disagree": 0}, "on_each_pair's_order": {"agree": 3, "disagree": 0}, "mean_difference": 0.17, "mean_absolute_difference_as_percent_of_the_mean_size": 9.9, "mean_absolute_difference_in_changes_between_members_as_percent_of_their_mean_size": 10.5}, "RPBE against r²SCAN": {"on_each_member's_sign": {"agree": 3, "disagree": 0}, "on_each_pair's_order": {"agree": 3, "disagree": 0}, "mean_difference": 0.293, "mean_absolute_difference_as_percent_of_the_mean_size": 17.1, "mean_absolute_difference_in_changes_between_members_as_percent_of_their_mean_size": 3.2}}}, {"quantity": "change in the ideal work of separation, in eV for each guest, when the interface is parted into two free faces, with the guest on the face of the other material", "methods_and_checks": ["r²SCAN relaxations, from a learned potential's search, with the other methods as single points on those structures, scaled to their own lattices. They're at 0 K, with one guest in a small periodic cell. A guest is kept to its named sort of site, in the bulk too, though it may prefer another. In our tests on 6 cases at interfaces, twice the area moved the lowest segregation energy by 0.04 eV on average (8% of the mean size, and at most 0.11 eV), and the change in the work of separation by 0.07 eV on average (8% of the mean size, and at most 0.18 eV). Harder searches on other potentials found a form over 0.05 eV lower, in the bulk or at the interface, in none of 20 random cases, and on the faces in 4 of 20. None of those tests had a compound wire or SiO2. This sort missed its lab check, of the sign of a guest's effect on adhesion. With the guest in the lowest form that counted on either face, r²SCAN (in some cases r²SCAN+rVV10) had the right sign in 12 of 13 cases where it lowers a measured adhesion, and in 6 of 11 where it raises one (3 of 11 before we found values on oxides' faces unsound, and stopped counting them). With the guest kept on the wire's face those were 9 of 13 and 9 of 11. Most of the measurements are loose, and a bare face can be far more reactive than a real one."], "members": [{"member": "Si in place of Ni", "note": "In r²SCAN, PBEsol and RPBE, on the faces, the cell without the guest is magnetic, and the guest can change its moments. The clean NiSi2 parts more easily within itself, so this isn't where the joint would break, and its own atoms may also gain by staying on the other face. ", "r²SCAN": -1.17, "PBEsol": -1.36, "RPBE": -1.13}, {"member": "S in place of Ni", "note": "In r²SCAN, PBEsol and RPBE, on the faces, the cell without the guest is magnetic, and the guest can change its moments. The clean NiSi2 parts more easily within itself, so this isn't where the joint would break, and its own atoms may also gain by staying on the other face. ", "r²SCAN": -2.27, "PBEsol": -2.36, "RPBE": -2.11}, {"member": "Cl in place of Ni", "note": "In r²SCAN, PBEsol and RPBE, on the faces, the cell without the guest is magnetic, and the guest can change its moments. The clean NiSi2 parts more easily within itself, so this isn't where the joint would break, and its own atoms may also gain by staying on the other face. ", "r²SCAN": -3.95, "PBEsol": -3.74, "RPBE": -3.61}], "agreement": {"margin": 0.05, "all methods": {"on_each_member's_sign": {"agree": 3, "disagree": 0}, "on_each_pair's_order": {"agree": 3, "disagree": 0}}, "PBEsol against r²SCAN": {"on_each_member's_sign": {"agree": 3, "disagree": 0}, "on_each_pair's_order": {"agree": 3, "disagree": 0}, "mean_difference": -0.0233, "mean_absolute_difference_as_percent_of_the_mean_size": 6.6, "mean_absolute_difference_in_changes_between_members_as_percent_of_their_mean_size": 14.4}, "RPBE against r²SCAN": {"on_each_member's_sign": {"agree": 3, "disagree": 0}, "on_each_pair's_order": {"agree": 3, "disagree": 0}, "mean_difference": 0.18, "mean_absolute_difference_as_percent_of_the_mean_size": 7.3, "mean_absolute_difference_in_changes_between_members_as_percent_of_their_mean_size": 10.8}}}]}